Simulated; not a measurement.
{"formula": "C24H24N6O8S2Zn", "space_group": "P-1", "property": "orbital make-up of the electronic states", "method": {"name": "r²SCAN+rVV10, with Löwdin's projections of the states", "program": "our DFT code", "known_error": "In our tests on 61 crystals, our DFT code and VASP agreed within 0.05 eV on a centre and 1 point on a share nine times in ten, but another choice of orbitals often changes a share by 10 to 60% of itself, and typically moves a centre by 0.1 eV, or by 0.3 for an early metal's d and 0.7 for a metal's p."}, "notes": ["Our DFT code projects the states on free atoms' orbitals, made orthogonal by Löwdin's method, and our own script averages over energy, so counts and shares are approximate.", "A shell's centre is the mean energy of the middle 80% of its filled states, over all its element's atoms, and its marks are the means around their 10% and 90% points. Its count includes its share of the bonds, so a formally empty shell has one too.", "In our tests against measurement (in arXiv:1505.05245 and arXiv:2007.11150), r²SCAN put the d states of Zn and Cd 1.6 to 3.2 eV too high.", "Energies are from the valence-band top, and states are counted down to −12 eV, or −17 for Zn 3d. A shell may have gaps between its marks, so its centre is a mean and needn't be a level. Weight in a distant band can pull a mark far out, and the centre too.", "The shares of the highest filled and the lowest empty state are means over any states that are degenerate with them. Those within 0.3 eV can differ, since a flatter band nearby can outweigh that state.", "The rest of the states lies in shells that aren't named, such as most elements' outer s, or in no orbital, as between the atoms. Most metals' empty p shells aren't projected on, so their neighbours' counts and shares take in part of that weight.", "The remaining notes are on the crystal's structure and ground state.", "The gap in r²SCAN+rVV10 is typically 20 to 30% too narrow, by our tests."], "caution": "Some of these results are doubtful; see the notes after them.", "values": {"filled_shells": {"N 2p": {"electrons_per_atom": 3.5, "centre_eV": -5.12, "lower_mark_eV": -9.0, "upper_mark_eV": -0.4}, "H 1s": {"electrons_per_atom": 0.6, "centre_eV": -6.56, "lower_mark_eV": -10.1, "upper_mark_eV": -3.5}, "Zn 3d": {"electrons_per_atom": 10.0, "centre_eV": -5.31, "lower_mark_eV": -6.6, "upper_mark_eV": -3.5}, "C 2p": {"electrons_per_atom": 2.8, "centre_eV": -5.08, "lower_mark_eV": -9.8, "upper_mark_eV": -1.3}, "O 2p": {"electrons_per_atom": 4.9, "centre_eV": -4.48, "lower_mark_eV": -8.4, "upper_mark_eV": -2.1}, "S 3p": {"electrons_per_atom": 1.4, "centre_eV": -7.46, "lower_mark_eV": -9.5, "upper_mark_eV": -4.7}}, "shares_within_0.3_eV_of_the_valence_band_top_percent": {"N 2p": 55, "C 2p": 28, "O 2p": 1, "H 1s": 1, "the rest": 14}, "shares_within_0.3_eV_of_the_conduction_band_bottom_percent": {"N 2p": 48, "C 2p": 46, "O 2p": 1, "the rest": 3}, "shares_of_the_highest_filled_state_percent": {"C 2p": 43, "N 2p": 42, "O 2p": 4, "H 1s": 1, "Zn 3d": 1, "the rest": 10}, "shares_of_the_lowest_empty_state_percent": {"C 2p": 48, "N 2p": 46, "O 2p": 1, "the rest": 4}}, "structure": {"cell": {"a": 5.848, "b": 6.85, "c": 15.233, "alpha": 100.96, "beta": 99.56, "gamma": 96.75}, "sites": [["N", "2i", 0.1753, 0.7606, 0.5305], ["N", "2i", 0.2508, 0.2492, 0.0838], ["N", "2i", 0.3888, 0.7428, 0.5508], ["H", "2i", 0.0491, 0.3584, 0.2267], ["H", "2i", 0.1757, 0.3753, 0.0797], ["H", "2i", 0.211, 0.6803, 0.9672], ["H", "2i", 0.1818, 0.8662, 0.6947], ["H", "2i", 0.2574, 0.3261, 0.5505], ["H", "2i", 0.2137, 0.3539, 0.3876], ["H", "2i", 0.2796, 0.8498, 0.2465], ["H", "2i", 0.3626, 0.8042, 0.0574], ["H", "2i", 0.3843, 0.2509, 0.0485], ["H", "2i", 0.3497, 0.8696, 0.8554], ["H", "2i", 0.4136, 0.3523, 0.7159], ["H", "2i", 0.4354, 0.8645, 0.4104], ["Zn", "1a", 0, 0, 0], ["C", "2i", 0.0753, 0.2554, 0.7435], ["C", "2i", 0.0991, 0.7626, 0.4382], ["C", "2i", 0.1416, 0.2909, 0.5959], ["C", "2i", 0.1638, 0.8081, 0.2909], ["C", "2i", 0.2175, 0.3103, 0.2443], ["C", "2i", 0.2288, 0.3038, 0.6876], ["C", "2i", 0.2509, 0.8161, 0.3817], ["C", "2i", 0.3099, 0.3091, 0.3339], ["C", "2i", 0.3424, 0.249, 0.1762], ["C", "2i", 0.349, 0.8163, 0.7123], ["C", "2i", 0.4428, 0.8178, 0.8018], ["C", "2i", 0.4707, 0.7499, 0.6434], ["O", "2i", 0.0781, 0.4478, 0.908], ["O", "2i", 0.0871, 0.0893, 0.8825], ["O", "2i", 0.2725, 0.82, -0.0002], ["O", "2i", 0.4349, 0.32, 0.8767], ["S", "2i", 0.1793, 0.2807, 0.861]], "relaxed_in": "r²SCAN+rVV10", "starting_structure": "a measured one from the Crystallography Open Database"}, "ground_state": {"method": "r²SCAN+rVV10", "program": "our DFT code", "energy_above_hull_meV_per_atom": 241, "magnetic_order": "none"}, "notes_on_the_results": {"notes": ["What a shell has below the lowest energy that is counted, as in the 2s bands of N, O and F, is left out, so its count can be short. That limit may run through a band here, so the marks and centres of H 1s may depend on it."]}, "run_times": {"this_property": ["Our DFT code, r²SCAN+rVV10 single point with density of states (65 atoms, 60 k-points, 360-point k-mesh for the density of states): 2.8 min on 16 vCPUs (AMD EPYC)."]}}